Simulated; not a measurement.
{"fragment": "Ti(cyclo[CCHCHCHCH])Cl3", "formula": "TiC5H4Cl3", "face": "C54-TiSi₂(111)", "about": "Part of a network of reactions for the thermal atomic layer deposition of TiSi2 on itself. The slab was cut from the crystal at rev-vdW-DF2's lattice (a = 4.805, b = 8.267, c = 8.541 Å), and is 6.9 Å thick, with its lowest 42% of atoms held and Si outermost. In rev-vdW-DF2 it had the lowest surface energy of 26 endings of 9 low-index faces that aren't polar, each in its smallest cell, at chemical potentials midway between those of the film's equilibria with its two neighbouring solids. In rev-vdW-DF2's tests of this slab with Cl, CO and an adatom, a finer k-mesh than the energies' moved an energy of adsorption by up to 0.01 eV (1.1%), a wider cell (where the site was the same) by 0.006 eV (0.5%), and more held layers by 0.04 eV (3.5%), where the percentages are of those energies' mean size. The film is taken to be this form of the crystal, though it may grow in another, or be amorphous.", "method": "Plane-wave PAW DFT. rev-vdW-DF2 made the structures and vibrations, from starts that learned potentials proposed, and r²SCAN+rVV10, optB88-vdW and RPBE are single points on those structures. optB88-vdW is close kin to rev-vdW-DF2, so their agreement shows little, and RPBE has no dispersion, so it binds large fragments too weakly. A star marks what is adsorbed. Each fragment is alone in its cell on a clean face, where a film that grows is crowded and rough. Energies are electronic, with no zero-point energy unless they say so. The slab is Ti24Si48, with its lowest 30 atoms held, in a cell of 1.36 nm² by 25 Å, with a dipole correction. Its k-mesh is 2×2 shifted for structures and 3×3 for energies, which are extrapolated from a Gaussian smearing of 0.2 eV. Each energy had a search for lower electronic states. rev-vdW-DF2's also tested for a magnet, and the other methods have spin only where it found one. Free molecules and solids were relaxed in rev-vdW-DF2 too, in cells and meshes of their own, and each method has one cutoff for them and the slab. Atoms count as bonded within 1.22 times the sum of their covalent radii plus 0.1 Å, and hollows of different stacking aren't told apart. Wavenumbers are with the slab held still, so by the reduced mass the stretch of a bond to one of its atoms is too low, by up to about half where that atom is much the lighter.", "search": "The learned potential PET-MAD relaxed 112 starts, which were made by docking it at random sites. It then tried 96 changes to the lowest. Another learned potential relaxed 144 more starts. DFT relaxed 5 of the proposed structures.", "known_errors": ["Against 9 binding energies of H, O and small molecules on Ru, Rh and Ir, derived from measurements, the mean absolute error was 0.33 eV (29% of the mean size) in rev-vdW-DF2, 0.49 (43%) in r²SCAN+rVV10, 0.33 (29%) in optB88-vdW and 0.29 (25%) in RPBE. In rev-vdW-DF2, all of them were too strong. RPBE's error is mostly that of NH₃ and two alkanes, which it binds too weakly or not at all. In rev-vdW-DF2, 7 differences between them of over 0.2 eV (0.61 on average) were 25% off, and 100% had the right sign. So rev-vdW-DF2 missed our pass mark (0.2 eV and 25%, with differences under 50% off and 85% right in sign). Trends between faces are barely tested. No measured case had a halogen, a precursor or a large ligand, or was on Mo or a compound.", "In all 26 whole reactions that were checked against tabulated enthalpies (of metal halides, carbonyls and RuO₄), all four methods put the way from the gaseous precursor to the film too far uphill, by a mean 1.6 to 1.9 eV a molecule (47% to 57% of the mean size). Their spread doesn't show this error, and how it's shared among the steps is unknown.", "A random 75 early fragments were searched again, about three times as hard and from another seed. In rev-vdW-DF2 that found a state over 0.1 eV lower (3% of a mean formation energy) in 6 of them, by at most 0.8 eV. The larger ones among them had had about 50 to 65 starts on PET-MAD, where later ones have 112."], "first_starts_that_became_something_else_on_PET-MAD": {"Ti(cyclo[CCHCHCHCH])Cl2* + Cl*": 22, "Ti(cyclo[CClCHCHCHCH])Cl2*": 1, "Ti(cyclo[CCCHCHCH])Cl3* + H*": 1}, "formation_energy_eV": {"reaction": "Ti(solid) + 5 CH4(g) + 3 HCl(g) → Ti(cyclo[CCHCHCHCH])Cl3* + 9.5 H2(g)", "rev-vdW-DF2": 0.66, "r²SCAN+rVV10": 1.1, "optB88-vdW": 0.3, "RPBE": 2.72, "range": "2.42 eV, 203% of their mean size (0.80 eV without RPBE)", "signs": "agree"}, "in_rev-vdW-DF2": {"bonded": "C to 1 Si; Cl to 1 Ti", "bonds_to_the_slab_Å": {"C2–Si(s)": [1.88], "Cl12–Ti(s)": [2.8]}, "own_bonds_Å": {"Ti1–C2": 2.3, "Ti1–C3": 2.33, "C2–C3": 1.44, "Ti1–C5": 2.38, "C3–C5": 1.41, "Ti1–C7": 2.36, "C5–C7": 1.42, "Ti1–C9": 2.32, "C2–C9": 1.43, "C7–C9": 1.42, "Ti1–Cl11": 2.23, "Ti1–Cl12": 2.32, "Ti1–Cl13": 2.24}, "bader_charge_e": -0.95, "bader_charges_e": {"Ti1": 1.81, "C2": -0.79, "C3": -0.14, "C5": -0.11, "C7": -0.13, "C9": -0.14, "Cl11": -0.54, "Cl12": -0.62, "Cl13": -0.57}, "work_function_eV": {"clean": 4.68, "with_it": 4.6}, "d_band_centre_of_the_bonded_atoms_when_clean_eV": 1.13, "largest_move_of_a_slab_atom_Å": 0.39, "poses_and_their_eV_above_it_on_the_structures_mesh": [["C to 1 Si; Cl to 1 Ti", 0.0], ["C to 1 Si; Cl to 1 Ti", 0.11], ["Ti to 1 Si; C to 1 Si; Cl to 1 Ti (×2)", 0.29], ["Ti to 2 Si and 1 Ti; C to 1 Si and 1 Ti; Cl to 1 Si and 1 Ti; Cl to 1 Si", 0.37]], "structure_Å": "Ti1 0.00 0.00 3.26; C2 -0.62 -1.85 2.05; C3 0.52 -2.23 2.83; H4 1.50 -2.48 2.43; C5 0.17 -2.19 4.20; H6 0.84 -2.38 5.04; C7 -1.18 -1.77 4.29; H8 -1.73 -1.59 5.22; C9 -1.67 -1.58 2.98; H10 -2.67 -1.23 2.71; Cl11 0.87 0.75 5.17; Cl12 1.76 0.43 1.81; Cl13 -1.51 1.55 2.71; Si(s) -0.66 -1.45 0.21; Ti(s) 0.87 0.44 -0.84"}, "run_times": ["a search for a fragment's poses with the learned potential PET-MAD (85 atoms): 889 s on 16 vCPUs (AMD EPYC).", "relaxations with a learned potential, and not DFT (85 atoms): 29 s on one shared H100.", "rev-vdW-DF2 relaxation of a slab, 6 runs (72 to 85 atoms): 25 to 284 s each on 16 vCPUs (AMD EPYC, Intel Xeon).", "rev-vdW-DF2 single point on a slab, with a search for lower electronic states, 3 runs (72 to 85 atoms): 14 to 521 s each on 16 vCPUs (AMD EPYC, Intel Xeon).", "r²SCAN+rVV10 single point on a slab, with a search for lower electronic states, 2 runs (72 to 85 atoms): 85 to 115 s each on 16 vCPUs (AMD EPYC).", "optB88-vdW single point on a slab, with a search for lower electronic states, 2 runs (72 to 85 atoms): 27 to 58 s each on 16 vCPUs (AMD EPYC).", "RPBE single point on a slab, with a search for lower electronic states, 2 runs (72 to 85 atoms): 19 to 33 s each on 16 vCPUs (AMD EPYC).", "rev-vdW-DF2 force constants of an adsorbate by finite differences in the DFT code, 3 runs (85 atoms): 272 to 631 s each on 16 vCPUs (AMD EPYC)."]}